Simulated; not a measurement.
{"subject": "Segregation of O as an interstitial to the coincidence interface of tetragonal MoSi2(110) with N-terminated WC-type TaN(0001)", "series": ["Guests as interstitials at the coincidence interface of tetragonal MoSi2(110) with N-terminated WC-type TaN(0001), in which the guest changes", "O as an interstitial at the interfaces of MoSi2 (C11b), in which the other material or the faces that meet changes"], "method": "Plane-wave PAW r²SCAN, at a cutoff of 540 eV, with no spin–orbit coupling, zero-point energy or entropy. The periodic cell has 141 sites and one guest for every 0.71 nm² of the interface, 9.0 Å from its images. Its size is fixed, and its second interface, whose atoms are held, is 14.3 Å away across the MoSi2. The learned potential PET-MAD proposed forms at the interface from 66 starts. r²SCAN relaxed 6 of those forms, mostly the likeliest to be lowest. The perfect crystal, in a cell of 81 sites, was searched likewise. The potential also started the guest on the host's sites, with that atom pushed into a hole or onto the face, and in further holes. Forms that DFT found lower from those are included. Throughout, the perfect crystal included, the guest is an added atom. It may prefer another sort of site, which isn't compared here. A guest beside a vacancy wasn't tried, and a large one may lie lower there. Nor was it tried on the sites of the TaN or inside that, where it may lie lower. Relaxations ran to 0.015 eV/Å, looser than the program's default, on 6 k-points with a Gaussian smearing of 0.25 eV. Each energy is a single point on 33 k-points, at a smearing of 0.15 eV, with a search for lower electronic states, extrapolated to no smearing. In those the program solves a few k-points and interpolates to the rest, which isn't its default, and the search's trials take a coarser mesh. The other cells' meshes are about as dense. The other methods are such single points on r²SCAN's lowest structures, scaled to their own volume of MoSi2: PBEsol (510 eV, lengths × 0.9978) and RPBE (510 eV, lengths × 1.0101). Neighbours are an element's atoms up to 1.25 times as far as its nearest. A segregation energy is a form's energy less that of the guest's lowest form in the perfect crystal, so a negative one means that the interface binds it. The perfect crystal's lowest form was also relaxed in r²SCAN in a cell of 432 sites. That changes its lowest energy by -0.08 eV in r²SCAN, -0.08 eV in PBEsol and -0.08 eV in RPBE, and the segregation energies count from there. Whether the guest would dissolve or precipitate isn't tested.", "known_errors": "In our tests on 6 cases at interfaces, twice the area moved the lowest segregation energy by 0.04 eV on average (8% of the mean size, and at most 0.11 eV), and the change in the work of separation by 0.07 eV on average (8% of the mean size, and at most 0.18 eV). Harder searches on other potentials found a form over 0.05 eV lower, in the bulk or at the interface, in none of 20 random cases, and on the faces in 4 of 20. None of those tests had a compound wire or SiO2. An added guest in a conducting compound has many forms. In MoSi2 and WSi2 a defect's energy can converge slowly with the cell's size. So a weak binding's sign may differ at a lower coverage. ", "lab_check": "Too few measurements could be compared to pass or fail our segregation energies at interfaces. Against the only one, a loosely measured enthalpy at Al's interface with Al₂O₃, r²SCAN bound the guest too weakly, by 57% of the measured size.", "clean_interface": {"method": "r²SCAN", "surface_cells_of_wire_and_partner": [4, 9], "angle_between_their_shortest_lattice_vectors_deg": 0.1, "wire_strain_percent": 0, "partner_principal_strains_percent": [2.8, 2.5], "wire_thickness_A": 14.3, "partner_thickness_A": 10.6, "wire_atoms_in_a_full_layer": 12, "wire_atoms_added_at_the_interface": 6, "wires_outer_layers": [{"atoms": 6, "spacing_from_the_partners_first_layer_A": 1.35}, {"atoms": 12, "spacing_from_the_partners_first_layer_A": 3.45}], "pairs_across_the_interface": {"Mo-N": {"shortest_A": 2.06, "within_2.7_A": {"pairs_per_nm2": 8.5, "mean_A": 2.26}}, "Mo-Ta": {"shortest_A": 2.85, "within_3.89_A": {"pairs_per_nm2": 7.1, "mean_A": 3.18}}, "Si-N": {"shortest_A": 1.71, "within_2.18_A": {"pairs_per_nm2": 9.9, "mean_A": 1.8}}, "Si-Ta": {"shortest_A": 2.56, "within_3.37_A": {"pairs_per_nm2": 7.1, "mean_A": 2.83}}}, "work_of_separation_J_m2": 3.42, "parted_face": "The faces keep the interface's own arrangement or number of atoms, so they aren't both perfect.", "work_of_adhesion_against_a_perfect_face_J_m2": 2.63, "work_of_parting_one_layer_within_the_wire_J_m2": 4.0, "found_by": "learned potentials' searches over translations and the number of the wire's formula units, with the lowest forms relaxed in r²SCAN. The orientation and termination were chosen, and the interface was kept sharp.", "antisites": "The clean interface already has Si near a site of the crystal's Mo (0.3 Å from the plane). Sites here are named by their atoms in the clean cell. So a guest or vacancy in such an atom's place is really on the other sublattice, and its binding includes that antisite's removal, while the other element in its place restores the crystal's order."}, "in_the_perfect_crystal": [{"form": "interstitial", "r²SCAN": {"nearest_site_of_the_clean_cell_A": 1.65, "guest_to_neighbours_A": {"Si": [1.79, 1.79], "Mo": [2.04, 2.04]}, "guest_Voronoi_volume_A3": 8.7, "largest_move_of_the_host_A": 0.22, "guest_Bader_charge_e": -1.67}}, {"form": "interstitial", "r²SCAN": {"nearest_site_of_the_clean_cell_A": 1.19, "guest_to_neighbours_A": {"Si": [1.6, 1.74], "Mo": [1.98]}, "guest_Voronoi_volume_A3": 9.4, "largest_move_of_the_host_A": 0.45, "guest_Bader_charge_e": -1.73, "above_the_lowest_eV": 0.14}}], "at_the_interface": [{"form": "interstitial, 0.7 Å from the plane", "such_places_per_nm2": 1.41, "r²SCAN": {"nearest_site_of_the_clean_cell_A": 1.38, "guest_to_neighbours_A": {"Si": [1.67, 1.73], "Mo": [2.3]}, "guest_Voronoi_volume_A3": 12.3, "largest_move_of_the_host_A": 0.43, "guest_Bader_charge_e": -1.66, "segregation_energy_eV": -4.21}}, {"form": "interstitial, 0.8 Å from the plane", "such_places_per_nm2": 1.41, "r²SCAN": {"nearest_site_of_the_clean_cell_A": 1.41, "guest_to_neighbours_A": {"Si": [1.67, 1.73], "Mo": [2.28]}, "guest_Voronoi_volume_A3": 12.4, "largest_move_of_the_host_A": 0.37, "guest_Bader_charge_e": -1.66, "segregation_energy_eV": -4.08}}, {"form": "interstitial, 0.3 Å from the plane", "such_places_per_nm2": 1.41, "r²SCAN": {"nearest_site_of_the_clean_cell_A": 1.6, "guest_to_neighbours_A": {"Si": [1.72], "Mo": [2.01, 2.09, 2.1], "N": [2.35, 2.47]}, "guest_Voronoi_volume_A3": 10.4, "largest_move_of_the_host_A": 0.22, "guest_Bader_charge_e": -1.36, "segregation_energy_eV": -3.71}}, {"form": "interstitial, 0.7 Å from the plane", "such_places_per_nm2": 1.41, "r²SCAN": {"nearest_site_of_the_clean_cell_A": 1.19, "guest_to_neighbours_A": {"Si": [1.69, 1.75], "Mo": [2.25, 2.66]}, "guest_Voronoi_volume_A3": 11.4, "largest_move_of_the_host_A": 0.78, "guest_Bader_charge_e": -1.65, "segregation_energy_eV": -3.7}}, {"form": "interstitial, 0.7 Å from the plane", "such_places_per_nm2": 1.41, "r²SCAN": {"nearest_site_of_the_clean_cell_A": 1.29, "guest_to_neighbours_A": {"Si": [1.72, 1.81], "Mo": [2.2, 2.43]}, "guest_Voronoi_volume_A3": 11.1, "largest_move_of_the_host_A": 0.62, "guest_Bader_charge_e": -1.61, "segregation_energy_eV": -3.69}}], "lowest_form": {"segregation_energy_eV": {"r²SCAN": -4.21, "PBEsol": -3.97, "RPBE": -3.92}, "agreement": "The methods agree on the sign. In r²SCAN, PBEsol and RPBE the interface binds the guest. They span 0.29 eV, or 7% of the largest."}, "cohesion": {"method": "The cell is parted between its two materials by 13 Å of vacuum, with a dipole correction, and relaxed. The change in the work of separation is the guest's energy on the faces less that in its lowest form at the interface (Rice and Wang's measure), so a positive one strengthens it and a negative one embrittles it. This is ideal brittle parting, with no plasticity, and it matters only as far as the guest gathers there. r²SCAN relaxed 7 forms on the faces, all but one from the potential. The two materials stay joined at the cell's second interface.", "lab_check": "This sort missed its lab check, of the sign of a guest's effect on adhesion. With the guest in the lowest form that counted on either face, r²SCAN (in some cases r²SCAN+rVV10) had the right sign in 12 of 13 cases where it lowers a measured adhesion, and in 6 of 11 where it raises one (3 of 11 before we found values on oxides' faces unsound, and stopped counting them). With the guest kept on the wire's face those were 9 of 13 and 9 of 11. Most of the measurements are loose, and a bare face can be far more reactive than a real one.", "doubts": ["Some of these results are doubtful; see the notes after them."], "with_the_guest_on_the_face_of_the_wire": {"form": "added, 0.9 Å beyond the outermost plane of the face of MoSi2", "r²SCAN": {"guest_to_neighbours_A": {"Si": [1.64], "Mo": [1.97]}, "largest_move_of_the_host_A": 0.33, "guest_Bader_charge_e": -1.42, "change_in_work_function_eV": 0.23, "segregation_energy_eV": -5.05}, "change_in_work_of_separation_eV_per_guest": {"r²SCAN": -0.84, "PBEsol": -0.8, "RPBE": -0.99}, "at_this_coverage": {"r²SCAN": {"J_m2": -0.19, "percent_of_the_clean_work": -5.6}}, "agreement": "The methods agree on the sign. In r²SCAN, PBEsol and RPBE it lowers the work of this parting, which isn't the easiest. They span 0.19 eV, or 19% of the largest."}, "with_the_guest_on_the_face_of_the_other_material": {"form": "added, on an atom of Ta that has come out through the N layer of the face of TaN", "r²SCAN": {"guest_to_neighbours_A": {"Ta": [1.72]}, "largest_move_of_the_host_A": 0.23, "guest_Bader_charge_e": -0.94, "change_in_work_function_eV": 1.72, "segregation_energy_eV": -5.13}, "change_in_work_of_separation_eV_per_guest": {"r²SCAN": -0.92, "RPBE": -1.18}, "at_this_coverage": {"r²SCAN": {"J_m2": -0.21, "percent_of_the_clean_work": -6.1}}}, "notes_on_the_results": {"doubts": ["Relaxed again without the guest, the host of the form on the MoSi2 ends in another form, 0.85 eV below the clean parted cell in r²SCAN. The guest's energies there count from that host. If it takes that form only once the guest has gone, they're too high by as much.", "Relaxed again without the guest, the host of the form on the TaN ends in another form, 0.22 eV below the clean parted cell in r²SCAN. The guest's energies there count from that host, whose final single point has forces of up to 0.70 eV/Å. If it takes that form only once the guest has gone, they're too high by as much.", "In r²SCAN, on the faces, the cell without the guest is magnetic, which may be an artefact.", "So its faces are metastable, and the value of a guest that disturbs them is unsure by up to about 0.9 eV."]}}, "structure": {"about": "The lowest form at the interface, relaxed in r²SCAN, in Å, from the guest outwards. The interface is normal to z.", "cell": [[9.035, 0.0, 0.0], [4.496, 7.837, 0.0], [0.503, -0.389, 24.841]], "atoms": "O 0.00 0.00 0.00; Si -1.42 0.67 0.56; Si 0.10 0.85 -1.50; Mo -0.03 -1.79 -1.45; N -1.43 0.20 2.18; N 1.71 0.32 2.11; Si 2.33 -0.57 -1.43; Si -2.33 -0.65 -1.49; Si 2.20 1.57 0.97; Si 0.52 -3.09 0.58; N 0.12 -2.45 2.13; Mo -2.24 1.97 -1.35; Mo 2.29 2.04 -1.41; Ta 0.14 -0.68 3.33; Si 0.07 3.32 -1.21; N 0.05 2.81 2.16; Mo -1.14 0.11 -3.63; Si 2.23 -3.05 -1.21; Si 1.12 -1.21 -3.61; Mo -1.62 3.63 0.92; Si 1.17 1.42 -3.67; Si -2.31 -3.17 -1.28; Ta -1.39 1.93 3.42; Ta 1.59 1.97 3.44; N -3.05 -2.33 2.12; Ta -2.87 -0.68 3.41; Si -1.14 -2.51 -3.59; Si -1.14 2.71 -3.56; Ta 3.09 -0.64 3.38; N 3.15 2.69 2.09; Si 4.54 0.62 -1.28; Si -4.36 -1.55 1.16; N -4.40 0.07 2.05; Ta -1.43 -3.28 3.32; Mo 3.40 0.09 -3.62; Ta 1.67 -3.25 3.41; N -1.37 0.18 4.84; Mo -4.52 -1.91 -1.36; N 1.62 0.19 4.84; Si -3.38 1.40 -3.58; Si -3.42 -1.24 -3.64; Mo 1.15 -3.83 -3.57; Mo 4.84 2.21 0.62; N 0.12 -2.43 4.81; N 0.09 2.79 4.89; Si 3.39 2.70 -3.63; Si 4.36 3.50 -1.41; Si -0.02 0.75 -5.88; Ta 4.62 1.88 3.44; N -2.88 -2.43 4.84; Mo 0.00 -1.87 -5.85; Mo -3.39 -3.83 -3.60; N 3.13 -2.43 4.87; Ta 0.12 -0.69 6.25; Si 2.27 -0.55 -5.86; Si -2.25 -0.55 -5.87; N 3.13 2.81 4.84; Ta -4.40 -3.34 3.40; N -5.79 -2.38 2.08; Mo -2.27 2.07 -5.86; Mo 2.25 2.06 -5.88; N 4.62 0.17 4.85; Ta -1.40 1.92 6.27; Ta 1.62 1.93 6.27; Si -0.01 3.37 -5.86; Ta -2.88 -0.69 6.25; Si 2.25 -3.18 -5.86; Ta 3.13 -0.69 6.26; N 6.08 2.76 2.25; Si -2.28 -3.18 -5.87; Si -5.64 -2.53 -3.58; Ta -1.38 -3.30 6.24; Ta 1.63 -3.30 6.28; Si 4.51 0.75 -5.87; Mo -4.52 -1.86 -5.87; N -1.38 0.18 7.65; N 1.63 0.18 7.67; Ta 4.63 1.93 6.27; N 0.12 -2.43 7.69; Si 4.52 3.37 -5.86; N 0.11 2.79 7.65; Mo -1.14 0.10 -8.11; Si 1.10 -1.22 -8.10; N 6.13 2.81 4.88; Ta -4.39 -3.30 6.26; Si 1.12 1.43 -8.14; N -2.88 -2.42 7.66; Si -1.14 -2.51 -8.11; Si -1.15 2.72 -8.12; N 3.14 -2.43 7.68; N 3.14 2.80 7.66; Mo 3.38 0.11 -8.11; Si -3.38 1.43 -8.12; Si -3.42 -1.22 -8.14; N 4.63 0.18 7.66; Mo 1.10 4.02 -8.14; Ta 0.13 -0.70 9.18; Si 3.35 2.71 -8.15; Ta -1.41 1.91 9.10; Ta 1.63 1.95 9.09; Ta -2.88 -0.67 9.10; Ta 3.14 -0.69 9.16; Ta -1.38 -3.31 9.12; Ta 1.64 -3.30 9.19; N 6.13 2.80 7.66; Si -5.63 -2.51 -8.14; N -1.40 0.18 10.31; Ta 4.66 1.91 9.11; Si -0.05 0.79 -10.38; N 1.62 0.34 10.32; Mo -0.04 -1.86 -10.34; Si 2.27 -0.53 -10.28; Ta -4.36 -3.31 9.09; Si -2.27 -0.55 -10.38; Mo 5.62 4.03 -8.11; N 0.02 -2.50 10.40; N 0.11 2.79 10.38; Mo -2.27 2.07 -10.33; Mo 2.23 2.07 -10.42; Si 0.00 3.39 -10.50; Si 2.26 -3.19 -10.38; N -2.91 -2.46 10.44; N 3.28 -2.52 10.32; Si -2.30 -3.17 -10.44; N 3.09 2.78 10.44; Si 4.47 0.75 -10.33; N 4.63 0.17 10.31; Mo -4.53 -1.85 -10.42; Si 4.49 3.39 -10.38; Si 1.57 0.86 12.04; Si -0.60 2.38 12.03; Mo -0.72 -0.24 12.29; N 6.14 2.77 10.31; Si 1.15 -1.16 -12.31; Si -0.55 -2.83 12.10; Si -2.89 -1.62 12.09; Mo 1.59 3.64 11.98; Mo 3.91 -0.25 12.26; Si 3.83 2.37 12.09; Si -3.44 1.41 -12.40; Si -5.33 -2.83 12.04; Mo 6.11 3.57 12.29"}, "run_times": ["relaxations with the learned potential PET-MAD, which propose the guest's sites, 4 runs (81 to 141 atoms): 119 to 398 s each on 16 vCPUs (AMD EPYC).", "r²SCAN relaxation, 22 runs (81 to 142 atoms): 50 to 1,079 s each on 8 vCPUs (AMD EPYC, Intel Xeon).", "r²SCAN single point, with a search for lower electronic states, in the DFT code, 5 runs (81 to 82 atoms): 267 to 437 s each on 8 vCPUs (AMD EPYC).", "PBEsol stresses of the perfect crystal, for its lattice, in the DFT code (3 atoms): 20 s on 16 vCPUs (AMD EPYC).", "PBEsol single point, with a search for lower electronic states, in the DFT code, 4 runs (81 to 82 atoms): 125 to 253 s each on 8 vCPUs (AMD EPYC).", "RPBE stresses of the perfect crystal, for its lattice, in the DFT code (3 atoms): 19 s on 16 vCPUs (AMD EPYC).", "RPBE single point, with a search for lower electronic states, in the DFT code, 4 runs (81 to 82 atoms): 143 to 227 s each on 8 vCPUs (AMD EPYC).", "r²SCAN single point, with a search for lower electronic states, in the DFT code (141 atoms): 1,028 s on 16 vCPUs (Intel Xeon).", "r²SCAN single point, with a search for lower electronic states, in the DFT code, 7 runs (141 to 142 atoms): 49 to 138 s each on one H200.", "PBEsol single point, with a search for lower electronic states, in the DFT code, 4 runs (141 to 142 atoms): 24 to 35 s each on one H200.", "RPBE single point, with a search for lower electronic states, in the DFT code, 4 runs (141 to 142 atoms): 25 to 43 s each on one H200.", "r²SCAN relaxation, in which at least one calculation stopped for want of memory, 12 runs: 553 to 2,915 s each on 8 vCPUs (AMD EPYC, Intel Xeon).", "r²SCAN relaxation, 8 runs (141 to 142 atoms): 17 to 22 s each on one H200.", "r²SCAN relaxation, 4 runs (141 to 433 atoms): 20 to 23 s each on one H100.", "r²SCAN relaxation (141 atoms): 643 s on 16 vCPUs (Intel Xeon).", "r²SCAN single point, with a search for lower electronic states, in the DFT code, in which at least one calculation stopped for want of memory (141 atoms): 9,150 s on 16 vCPUs (Intel Xeon).", "r²SCAN single point, with a search for lower electronic states, in the DFT code (141 atoms): 6,034 s on 32 vCPUs (Intel Xeon).", "r²SCAN single point, with a search for lower electronic states, in the DFT code, 5 runs (141 to 433 atoms): 61 to 138 s each on one H100.", "PBEsol single point, with a search for lower electronic states, in the DFT code, 6 runs (141 to 433 atoms): 28 to 53 s each on one H100.", "RPBE single point, with a search for lower electronic states, in the DFT code, 6 runs (141 to 433 atoms): 34 to 62 s each on one H100.", "rev-vdW-DF2 stresses of the perfect crystal, for its lattice, in the DFT code (3 atoms): 36 s on 16 vCPUs (Intel Xeon).", "rev-vdW-DF2 single point, with a search for lower electronic states, in the DFT code, 2 runs (81 to 82 atoms): 183 to 313 s each on 8 vCPUs (AMD EPYC, Intel Xeon).", "rev-vdW-DF2 single point, with a search for lower electronic states, in the DFT code, 2 runs (432 to 433 atoms): 29 to 45 s each on one H100."]}